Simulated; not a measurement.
{"formula": "BaCrSbO6", "space_group": "P312", "property": "orbital make-up of the electronic states", "method": {"name": "r²SCAN+U (U = 1 eV on Cr), with Löwdin's projections of the states", "program": "our DFT code", "known_error": "In our tests on eleven compounds of Cr to Ni, VASP's U, which acts on other orbitals than our DFT code's, gave the d states 1 to 9 points more of the valence edge, in one made the lowest empty state another band's, and moved the d states' centre up by up to 0.4 eV and the anion's p down by up to 0.6 in the five where those were compared, while another choice of orbitals often changes a share by 10 to 60% of itself."}, "notes": ["Our DFT code projects the states on free atoms' orbitals, made orthogonal by Löwdin's method, and our own script averages over energy, so counts and shares are approximate.", "A shell's centre is the mean energy of the middle 80% of its filled states, over all its element's atoms, and its marks are the means around their 10% and 90% points. Its count includes its share of the bonds, so a formally empty shell has one too.", "What a shell has below the lowest energy that is counted, as in the 2s bands of N, O and F, is left out, so its count can be short.", "Energies are from the valence-band top, and states are counted down to −12 eV, or −17 for Ba 5p and Sb 5s. A shell may have gaps between its marks, so its centre is a mean and needn't be a level. Weight in a distant band can pull a mark far out, and the centre too.", "The U lowers the filled states of the shell that it acts on and raises the empty ones, so these figures depend on its size.", "The shares of the highest filled and the lowest empty state are means over any states that are degenerate with them. Those within 0.3 eV can differ, since a flatter band nearby can outweigh that state.", "The rest of the states lies in shells that aren't named, such as most elements' outer s, or in no orbital, as between the atoms. Most metals' empty p shells aren't projected on, so their neighbours' counts and shares take in part of that weight.", "The empty d shell of Ba is projected on for the shares, and not for the counts.", "The d shell of Ba is wide enough to take in part of the neighbours' states, so its weight in the filled states can be too high.", "These states are calculated without spin–orbit coupling, which would split Ba 5p and Sb 5p.", "The remaining notes are on the crystal's structure and ground state.", "In our tests on oxides, the gap in r²SCAN with a U missed measured ones by 0.5 eV on average, and was about as often too wide as too narrow.", "r²SCAN+U can choose the wrong magnetic order, or give one to a crystal that really has none."], "caution": "The crystal's structure or ground state is in some doubt; see the notes after the results.", "values": {"filled_shells": {"Ba 5p": {"electrons_per_atom": 5.9, "centre_eV": -10.43, "lower_mark_eV": -10.5, "upper_mark_eV": -9.6}, "Cr 3d": {"electrons_per_atom": 3.8, "centre_eV": -3.48, "lower_mark_eV": -5.2, "upper_mark_eV": -0.8}, "Sb 5s": {"electrons_per_atom": 0.7, "centre_eV": -7.57, "lower_mark_eV": -8.1, "upper_mark_eV": -4.7}, "Sb 5p": {"electrons_per_atom": 1.0, "centre_eV": -4.59, "lower_mark_eV": -5.3, "upper_mark_eV": -2.1}, "O 2p": {"electrons_per_atom": 5.0, "centre_eV": -2.5, "lower_mark_eV": -5.3, "upper_mark_eV": -0.8}}, "shares_within_0.3_eV_of_the_valence_band_top_percent": {"O 2p": 55, "Cr 3d": 38, "Ba 5d": 2, "Sb 5s": 1, "Sb 5p": 1, "the rest": 3}, "shares_within_0.3_eV_of_the_conduction_band_bottom_percent": {"Cr 3d": 56, "O 2p": 37, "Ba 5d": 1, "Sb 5p": 1, "the rest": 4}, "shares_of_the_highest_filled_state_percent": {"O 2p": 58, "Cr 3d": 38, "Sb 5p": 1, "Ba 5d": 1, "the rest": 3}, "shares_of_the_lowest_empty_state_percent": {"Cr 3d": 59, "O 2p": 33, "Ba 5d": 2, "Sb 5p": 1, "the rest": 5}}, "structure": {"cell": {"a": 5.184, "c": 5.689}, "sites": [["Ba", "1a", 0, 0, 0], ["Cr", "1d", "1/3", "2/3", 0.5], ["Sb", "1f", "2/3", "1/3", 0.5], ["O", "6l", 0.0158, 0.4114, 0.306]], "relaxed_in": "r²SCAN+U (U = 1 eV on Cr)", "starting_structure": "a calculated one from the Alexandria database"}, "ground_state": {"method": "r²SCAN+U", "program": "our DFT code", "energy_above_hull_meV_per_atom": 173, "magnetic_order": "antiferromagnetic"}, "notes_on_the_results": {"notes": ["The highest energy at which Ba 5p holds most of the states is −10.31 eV, and the next band begins 2.05 eV above that.", "The remaining notes are on the crystal's structure and ground state.", "The electrons with a U may settle in several states, and this is the lowest that a search found in this cell."]}, "run_times": {"this_property": ["Our DFT code, r²SCAN+U single point with density of states, 2 runs (18 atoms, 6×6×6 k-mesh, 13×13×13 k-mesh for the density of states, spin-polarised): 3.3 to 3.8 min each on 16 vCPUs (AMD EPYC).", "Of these, the runs added for the analysis of the shells (methods run: r²SCAN+U) used 52 vCPU-minutes.", "Of these, the runs added for the analysis of the band edges (methods run: r²SCAN+U) used 60 vCPU-minutes.", "A calculation may also rest on runs that weren't added for it."]}}